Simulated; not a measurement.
{"formula": "LuTaO4", "space_group": "C2/c", "property": "point defect", "of": {"defect": "interstitial Ta"}, "method": {"name": "HSE06 supercell at one k-point, with the atoms held where r²SCAN left them after a search in PBEsol, and corrected for its size", "program": "VASP 6.6.1, with our DFT code for the band gap and the permittivities, and pydefect 0.10.1 for the correction", "known_error": "This sort of defect wasn't checked systematically, but donors' levels deeper than 0.1 eV were 0.3 eV from measured ones on average, and anion vacancies' 0.5 eV."}, "notes": ["Charges from +5 to −1 were calculated, in a supercell of 60 atoms whose images lie 9.7 Å apart. There, at one mean-value k-point, away from Γ, VASP relaxed 20 defect structures with PBEsol, and then, with r²SCAN, the best at each charge that the defect held. A relaxation stops, often at its first step in the second functional, once it is predicted to gain under 4 meV more in the first or 8 meV in the second, and that gain is counted. One that runs out of steps may have up to 50 meV left. The size correction (after Kumagai and Oba) uses a static permittivity of 14 to 29 by axis.", "Each charge's spin was chosen in PBEsol, at a k-point that splits degenerate levels, so a higher one may be the true one. Only its likeliest places were calculated, so a lower one may have been missed. Only the nearest neighbours are listed, so longer bonds may be left out.", "The remaining notes are on the crystal's structure and ground state.", "In a wide-gap oxide of Ti, V, Nb, Ta, Mo or W, the gap in r²SCAN is typically 0 to 15% below the measured edge of absorption, by our tests."], "caution": "Some of these results are doubtful; see the notes after them.", "values": {"host_band_gap_eV": 5.72, "stable_charges": [5, 3, 2, 1, 0, -1], "transition_levels": [{"charges": "+5/+3", "above_valence_band_eV": 3.16, "below_conduction_band_eV": 2.56}, {"charges": "+3/+2", "above_valence_band_eV": 3.59, "below_conduction_band_eV": 2.13}, {"charges": "+2/+1", "above_valence_band_eV": 3.63, "below_conduction_band_eV": 2.09}, {"charges": "+1/0", "above_valence_band_eV": 4.36, "below_conduction_band_eV": 1.36}, {"charges": "0/-1", "above_valence_band_eV": 4.68, "below_conduction_band_eV": 1.04}]}, "structure": {"cell": {"a": 6.918, "b": 10.831, "c": 5.025, "beta": 131.04}, "sites": [["Lu", "4e", 0, 0.1314, 0.25], ["Ta", "4e", 0, 0.6033, 0.25], ["O", "8f", 0.1612, 0.2887, 0.6608], ["O", "8f", 0.246, 0.4684, 0.2173]], "relaxed_in": "r²SCAN", "starting_structure": "a calculated one from the Materials Project"}, "ground_state": {"method": "r²SCAN", "program": "our DFT code", "energy_above_hull_meV_per_atom": 0, "magnetic_order": "none"}, "notes_on_the_results": {"notes": ["VASP then ran HSE06 on seven of the defect's structures and on the perfect cell, with the atoms held. Those are the states that were stable in r²SCAN or might become so, and the hybrid hasn't tested any other charge. The valence-band top is the perfect cell's highest level, moved by r²SCAN's step from its k-point to the true top, and the gap of 5.7 eV is HSE06's by our DFT code. These values leave out spin–orbit coupling, which narrows the ground state's gap by 0.05 eV.", "As the Fermi level rises through the gap, the defect's charge goes from +5 to +3, then +2, then +1, then 0, then −1. (+5/+3) lies 3.16 eV above the valence-band top and 2.56 eV below the conduction-band bottom. It takes more than one electron at once (negative U), and there the charge +4 lies 0.25 eV higher. (+3/+2) lies 3.59 eV above the valence-band top and 2.13 eV below the conduction-band bottom. (+2/+1) lies 3.63 eV above the valence-band top and 2.09 eV below the conduction-band bottom. (+1/0) lies 4.36 eV above the valence-band top and 1.36 eV below the conduction-band bottom. (0/−1) lies 4.68 eV above the valence-band top and 1.04 eV below the conduction-band bottom.", "Counting from the valence-band top, the study from r²SCAN's energies, in the same gap, has (+5/+3) at 3.19 eV; (+3/+2) at 3.53 eV; (+2/+1) at 3.60 eV; (+1/0) at 4.31 eV; (0/−1) at 4.65 eV.", "At a charge of +3, it has 6 O at 1.97 to 2.24 Å. At a charge of +2, with one unpaired electron and 78% of the atoms' spin on two Ta, it has 6 O at 2.03 to 2.26 Å. At a charge of +1, it has 6 O at 2.08 to 2.24 Å. At a charge of +5, it has 6 O at 1.85 to 2.08 Å, and one Ta atom has moved 1.1 Å away from it. At a charge of 0, with one unpaired electron and 84% of the atoms' spin on three Ta, it has 6 O at 2.10 to 2.24 Å.", "Where Ta has a partly filled d or f shell, its levels are less sure, since its structures and spins are r²SCAN's, and a hybrid too can misplace such a shell. At a charge of +5 the correction for the cell's size is 3.4 eV. It takes the charge as a point, and hasn't been tested here at so high a charge, so what rests on that state is less sure than usual.", "The charge +2 is stable by only 0.02 eV, which is within this method's error, so it may not be stable at all. In such a compound of Ta, HSE06's gap may be too wide as well as too narrow, and the levels' depths err with it.", "Another form of this crystal is 3 meV per atom lower, so this one may be unstable to a distortion that this supercell can't hold."]}, "run_times": {"this_property": ["Our DFT code, r²SCAN single point (12 atoms, 75 k-points): 8 s on 4 vCPUs (AMD EPYC).", "Our DFT code, HSE06 single point with band energies (12 atoms, 45 k-points, bands at 4 k-points): 45 s on 16 vCPUs (AMD EPYC).", "Our DFT code, r²SCAN single point with band energies (12 atoms, 147 k-points, bands at 4 k-points): 12 s on 4 vCPUs (AMD EPYC).", "Our DFT code, r²SCAN DFPT Γ-point phonons, permittivity and Born charges with their ground state (12 atoms, 75 k-points, further k-points of its own for the field's response): 20 s on 16 vCPUs (AMD EPYC).", "pydefect, finite-size charge corrections, 29 runs: 2 to 3 s each on 4 vCPUs (AMD EPYC), summing to 73 s.", "Its runs, timed or not, include those on the perfect crystal, and the semilocal search for the defect's structures."]}}